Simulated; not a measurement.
{"formula": "KCu3Se2", "space_group": "C2/m", "property": "dielectric response", "method": {"name": "r²SCAN perturbation theory, at 0 K", "program": "dft", "known_error": "In our tests against measurements, in r²SCAN, electronic permittivities over 5, in transition metals' compounds, were typically 16% too high (12 crystals)."}, "notes": ["In our tests on crystals that have gaps under 1.5 eV and no Pb or Bi, the electronic permittivity was up to 40% off.", "Our six compounds of Cu had electronic permittivities 15 to 38% too high.", "The indices and the reflectance, at normal incidence, hold well below the gap and above the vibrations, and the polarisability is by Clausius and Mossotti's relation. A single permittivity is a mean over directions, and the single index and the reflectance follow from the mean electronic permittivity. The principal indices are listed lowest first, and the birefringence is their spread.", "Tensors have x along a and y in the plane of a and b, and a Born tensor is that of the atom at its site's listed position, with a row for each direction of the field. An element's sites are numbered in the structure's order.", "The listed frequencies are harmonic, at Γ and transverse, with each degenerate set given once, and a negative one is imaginary. Stability away from Γ wasn't calculated.", "The remaining notes are on the crystal's structure and ground state.", "r²SCAN puts Cu's and Ag's filled d levels too high, so such a compound's gap is typically 0.6 to 1.1 eV too narrow, and can close."], "caution": "Some of these results are doubtful; see the notes after them.", "structure": {"cell": {"a": 15.172, "b": 3.995, "c": 8.4, "beta": 112.23}, "sites": [["K", "4i", 0.1356, 0, 0.0477], ["Cu", "4i", 0.0603, 0, 0.4135], ["Cu", "4i", 0.3106, 0, 0.5527], ["Cu", "4i", 0.4143, 0, 0.3775], ["Se", "4i", 0.1976, 0, 0.6878], ["Se", "4i", 0.4777, 0, 0.7663]], "relaxed_in": "r²SCAN", "starting_structure": "a calculated one from the Open Quantum Materials Database"}, "values": {"static_permittivity": null, "electronic_permittivity": 8.33, "ionic_permittivity": null, "refractive_index": 2.89, "principal_refractive_indices": [2.553, 3.001, 3.076], "birefringence": 0.523, "reflectance_below_the_gap": 0.236, "electronic_polarisability_Å3_per_formula_unit": 20.0, "static_permittivity_tensor": null, "electronic_permittivity_tensor": [[9.01, 0, -0.06], [0, 9.46, 0], [-0.06, 0, 6.52]], "born_charges_e": [{"site": "K", "mean": 1.38, "tensor": [[1.12, 0, 0.02], [0, 1.07, 0], [0.01, 0, 1.96]]}, {"site": "Cu1", "mean": 0.82, "tensor": [[0.65, 0, 0.41], [0, 1.3, 0], [0.2, 0, 0.52]]}, {"site": "Cu2", "mean": 0.86, "tensor": [[1.05, 0, -0.21], [0, 1.01, 0], [0.05, 0, 0.51]]}, {"site": "Cu3", "mean": 0.84, "tensor": [[0.9, 0, -0.2], [0, 1.2, 0], [-0.15, 0, 0.41]]}, {"site": "Se1", "mean": -2.06, "tensor": [[-1.83, 0, -0.04], [0, -2.72, 0], [-0.2, 0, -1.63]]}, {"site": "Se2", "mean": -1.84, "tensor": [[-1.89, 0, 0.01], [0, -1.86, 0], [0.08, 0, -1.78]]}], "infrared_active_frequencies_cm-1": [-26, 40, 59, 67, 90, 92, 104, 118, 121, 124, 171, 183, 188, 188, 221], "permittivity_that_each_adds": null, "other_optical_frequencies_cm-1": [34, 55, 65, 65, 87, 89, 93, 99, 101, 112, 125, 132, 138, 175, 180, 181, 205, 219], "highest_polar_longitudinal_frequency_cm-1": 223}, "ground_state": {"method": "r²SCAN", "program": "dft", "energy_above_hull_meV_per_atom": 23, "magnetic_order": "none"}, "notes_on_the_results": {"notes": ["The least direct gap is only 0.41 eV in r²SCAN, whose gaps are usually too narrow, so the electronic permittivity and the figures that grow with it may be too large. In our tests r²SCAN's ε∞ was 7% above measurement in GaAs, but 29% in Cu₂O, whose band edge has d states.", "The static permittivity is too unsure to count as a result. A vibration at Γ is imaginary, at 26i cm⁻¹, so in r²SCAN the crystal would distort, unless zero-point motion or heat holds it. The ions' response holds only at a minimum. Moving the atoms along the vibration at 26i cm⁻¹ would lower the space group to C2. From the electrons and the real vibrations alone, the static permittivity would be 15.7 along b, and from 11.0 to 13.0 in the plane of a and c, with a mean of 13.2. That leaves out a polar vibration that came out imaginary or at zero, so a real crystal's value may be far higher for a field along that vibration's dipole.", "The lowest optical vibration's kinetic energy is 79% Cu and 20% Se, and the highest one's 65% Cu and 35% Se.", "By site, the lowest vibration's kinetic energy is 71% Cu2 and 20% Se1.", "The structure's symmetry forbids piezoelectricity.", "The remaining notes are on the crystal's structure and ground state.", "Learned potentials relaxed some other structures of this formula and put them higher, and DFT didn't calculate them, so one may still be lower."]}, "run_times": {"this_property": ["r²SCAN DFPT Γ-point phonons, permittivity and Born charges with their ground state (12 atoms, 200 k-points, further k-points of its own for the field's response): 1.7 min on 16 vCPUs (AMD EPYC).", "r²SCAN DFPT Γ-point phonons with their ground state (12 atoms, 756 k-points): 5.3 min on 16 vCPUs (Intel Xeon).", "Together these used 1.9 vCPU-hours."]}}